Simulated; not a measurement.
{"formula": "Ba2Mg3H10", "space_group": "C2/m", "property": "effective masses", "method": {"name": "r²SCAN without spin–orbit coupling or phonons, as the bare bands' conductivity masses, averaged over each edge's carriers at 300 K", "program": "The DFT code and BoltzTraP2 26.3.1", "known_error": "In our tests against HSE06 with spin–orbit coupling, r²SCAN's mean masses were 8% off for the electrons of 12 semiconductors and 13% off for the holes of nine, which were mostly too light."}, "notes": ["A carrier's mass is the harmonic mean over directions.", "The distance to the next band is the least at one k-point, among the states within 0.1 eV of the edge.", "Coordinates of k are in the reciprocal axes of the conventional cell.", "The remaining notes are on the crystal's structure and ground state.", "The gap in r²SCAN is typically 20 to 30% too narrow, by our tests."], "values": {"electron_mass_mₑ": 0.7, "electron_masses_by_direction_mₑ": {"along b": 0.55, "at 9° from c": 0.58, "at 9° from the normal to the bc plane": 1.3}, "electron_density_of_states_mass_mₑ": 0.88, "effective_density_of_conduction_states_at_300_K_per_cm3": 2.1e+19, "conduction_bottom_at": "zone-boundary point k = (1, 0, −0.5)", "distance_to_the_next_conduction_band_eV": 0.57, "hole_mass_mₑ": 2.0, "hole_masses_by_direction_mₑ": {"at 5° from c": 1.2, "along b": 1.8, "at 5° from the normal to the bc plane": 9.3}, "hole_density_of_states_mass_mₑ": 3.9, "effective_density_of_valence_states_at_300_K_per_cm3": 1.9e+20, "valence_top_at": "near k = (0.93, 0.31, −0.01)", "distance_to_the_next_valence_band_eV": 0.01}, "structure": {"cell": {"a": 17.936, "b": 5.835, "c": 7.836, "beta": 111.92}, "sites": [["Ba", "4i", 0.1149, 0, 0.7238], ["Ba", "4i", 0.215, 0, 0.3064], ["Mg", "4g", 0, 0.2457, 0], ["Mg", "4i", 0.3266, 0, 0.988], ["Mg", "4i", 0.4268, 0, 0.5547], ["H", "4e", 0.25, 0.25, 0], ["H", "4h", 0, 0.2811, 0.5], ["H", "4i", 0.0226, 0, 0.1804], ["H", "4i", 0.2671, 0, 0.7265], ["H", "4i", 0.3651, 0, 0.2552], ["H", "4i", 0.4771, 0, 0.8231], ["H", "8j", 0.1097, 0.2405, 0.0177], ["H", "8j", 0.1502, 0.2639, 0.4847]], "relaxed_in": "r²SCAN", "starting_structure": "a calculated one from the Materials Project"}, "ground_state": {"method": "r²SCAN", "program": "dft", "energy_above_hull_meV_per_atom": 0, "magnetic_order": "none"}, "run_times": {"this_property": ["r²SCAN single point with band energies, 6 runs (30 atoms, 24 k-points): from 8 s (bands at 44 k-points) to 22 s (bands at 320 k-points) on 16 vCPUs (AMD EPYC), summing to 97 s.", "r²SCAN single point with band energies (30 atoms, 24 k-points, bands at 1 k-point): 10 s on 4 vCPUs (AMD EPYC).", "BoltzTraP2, band interpolation and Boltzmann transport (30 atoms, 4 bands, 600 irreducible k-points): 27 s on 4 vCPUs (AMD EPYC).", "Together these used 28 vCPU-minutes."]}}